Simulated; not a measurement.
{"formula": "BaSrIrO4", "space_group": "I4mm", "property": "Bader charges", "method": {"name": "r²SCAN, with Bader's analysis of the density", "program": "our DFT code", "known_error": "In our tests on over 100 crystals, our DFT code's and VASP's mean charges of an element differed by 0.01 e in the median, and by about 0.3 e at most, in perchlorates, where our DFT code's match a calculation with all the electrons."}, "notes": ["Sites are numbered by element in the order of the structure's list, and are given only where an element's atoms differ by 0.05 e or more.", "A Bader charge is not an oxidation state: in a salt it's usually smaller, and in an alloy it also counts how the atoms share the space.", "Our own script averages the atoms' charges, and gives any maximum of the density on a bond between two like atoms of a non-metal or metalloid to those atoms.", "Electrons between the atoms, as in an electride, count as an atom's unless the density has a maximum there.", "The values leave out spin–orbit coupling.", "The remaining notes are on the crystal's structure and ground state.", "Without a U, r²SCAN can turn an insulating oxide or halide with moments into a metal.", "The magnetic orders were compared without spin–orbit coupling, which is strong on Ir, and can change which is lowest.", "r²SCAN can give a metal moments that are too large, or that the real one lacks, and can choose the wrong order."], "caution": "The crystal's structure or ground state is in some doubt; see the notes after the results.", "structure": {"cell": {"a": 3.958, "c": 13.037}, "sites": [["Ba", "2a", 0, 0, 0], ["Sr", "2a", 0, 0, 0.2919], ["Ir", "2a", 0, 0, 0.6477], ["O", "2a", 0, 0, 0.4871], ["O", "2a", 0, 0, 0.8048], ["O", "4b", 0, 0.5, 0.1576]], "relaxed_in": "r²SCAN", "starting_structure": "a calculated one from the Alexandria database"}, "values": {"mean_charges_e": {"Ba": 1.54, "Sr": 1.61, "Ir": 1.73, "O": -1.22}, "charges_of_unlike_sites_e": {"O1": -1.3, "O2": -1.29, "O3": -1.14}, "mean_basin_volumes_Å3": {"Ba": 22.1, "Sr": 16.7, "Ir": 11.7, "O": 12.9}}, "ground_state": {"method": "r²SCAN", "program": "our DFT code", "energy_above_hull_meV_per_atom": 59, "magnetic_order": "ferromagnetic", "kind_of_order_is_decided_in_this_method": false}, "notes_on_the_results": {"notes": ["The remaining notes are on the crystal's structure and ground state.", "The magnetic order is undecided, since the lowest states are too close to rank with confidence.", "Spin–orbit coupling takes the ground state's density of states at the Fermi level from 0.31 to 0.37 per eV per atom.", "Spin–orbit coupling takes the ground state's largest spin moment from 0.42 to 0.19 μB."]}, "run_times": {"this_property": ["Our DFT code, r²SCAN single point with Bader charges (7 atoms, 1,600 k-points, spin-polarised): 40 s on 16 vCPUs (AMD EPYC)."]}}